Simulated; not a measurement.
{"property": "adsorption energy", "adsorbate": "Si(nPr)(OMe)3", "adsorbate_name": "trimethoxy(propyl)silane", "adsorbate_formula": "C6H16O3Si", "surface": "bare β-Mo₂N(001)", "definition": "The energy of the slab with one adsorbate, less those of the relaxed clean slab and the free adsorbate, so that a negative one means binding. It has no zero-point, thermal or spin–orbit term.", "method": "Plane-wave PAW DFT, with a dipole correction and Gaussian smearing of 0.2 eV, extrapolated to none. r²SCAN+rVV10 relaxed the slabs at a cutoff of 570 eV with a shifted 2×2 mesh, and their energies are single points with a Γ-centred 3×3 mesh. rev-vdW-DF2 and vdW-DF2 each relaxed the lowest structure and its references again, with no search of its own (so a looser form may be lower in it) and with the slab scaled to its own lattice, at 510 eV (570 for vdW-DF2). The free adsorbate is in a box, at Γ with 0.01 eV of smearing, relaxed from a conformer that the learned potential OrbMol chose. The DFT code's cutoffs are the middle of a smooth edge, and its single points have its search for lower electronic states. The slab's runs have no spin, though r²SCAN+rVV10 would lower the clean one's free energy at this smearing by 0.04 eV by making it magnetic, which is probably an artefact.", "slab": "The slab was cut from the bulk crystal, with 4 atomic layers. The lowest 2 are held at the bulk's places. The best arrangements from annealing with the learned potential PET-MAD-S were at most 0.01 eV lower in DFT. Its cell has 64 Mo and 32 N, and one adsorbate on one side, which is 0.69 per nm².", "search": "The learned potential PET-MAD with D3 and another learned potential proposed poses from 240 starts and 48 further moves. DFT took a few steps in 10 trials, and went on to relax 4. The search was for the whole molecule, and didn't look for its reactions, whose products may lie much lower. Starts were put in contact, so a barrier may lie between the gas and a structure here.", "known_errors": "Against 5 measured energies of small molecules on RuO₂, IrO₂ and TiN, r²SCAN+rVV10 failed our check. It missed them by 0.47 eV on average (41% of their mean), mostly binding too strongly. The other methods' errors in the energies were 31% in rev-vdW-DF2, 17% in vdW-DF2 and 36% in RPBE. None of those adsorbates had Si. Against the RPA on its own structures, on Cu, Ru, Mo and TiN, r²SCAN+rVV10 bound molecules more strongly by 0.42 eV on average (44%, in 38 cases), and atoms and radicals by 0.45 eV (12%, in 17). rev-vdW-DF2 did so by 21% and 13%. In 70 random cases, two searches that were at least as thorough as this one differed by over 0.05 eV in five (by up to 1.2 eV, or about 50%), and in a sixth only one of them found a minimum with the molecule whole. So a lower structure is missed in a few per cent or more. In 25 cases, 1.3 to 2 times the area moved the energy by 0.02 eV on average (1%), and 0.19 at most. On ten metallic faces two more held layers moved CO's and O's energies by 0.06 eV on average (2%), and by 0.13 at most.", "notes": ["The energies here count from a higher, metastable form."], "adsorption_energy_eV": {"r²SCAN+rVV10": -2.51, "rev-vdW-DF2": -2.11, "vdW-DF2": -1.39}, "agreement": "The 3 functionals agree on the sign. They span 1.12 eV, or 45% of r²SCAN+rVV10's value.", "log10_of_the_desorption_rate_per_s": {"about": "Only an estimate, which takes the binding energy for the barrier. Its prefactor of 1e16 per second is assumed, and could be off by two or three powers of ten. Each 0.1 eV of error in the energy is about another, and r²SCAN+rVV10 mostly binds too strongly, so the true rate is probably higher, and may lie outside the range. A reaction may come first.", "150 °C": {"r²SCAN+rVV10": -14, "range_over_the_functionals": [-14, -1]}, "300 °C": {"r²SCAN+rVV10": -6, "range_over_the_functionals": [-6, 4]}}, "in_r²SCAN+rVV10": {"geometry": {"about": "A bond here is a distance within 0.4 Å of the sum of two covalent radii, or 0.3 Å with H.", "binding": "3 of its O are each bonded to 1 Mo of the surface; its Si is bonded to 1 N of the surface.", "bonds_to_the_surface": {"adsorbate O (which had bonds to 1 C and 1 Si) to surface Mo (which had 2 N among its neighbours)": {"ang": [2.15, 2.16], "bond_index_ICOBI": [0.35, 0.33]}, "adsorbate Si (which had bonds to 1 C and 3 O) to surface N (which had bonds to 5 Mo)": {"ang": [1.78], "bond_index_ICOBI": [0.72]}, "adsorbate O (which had bonds to 1 C and 1 Si) to surface Mo (which had 3 N among its neighbours)": {"ang": [2.29], "bond_index_ICOBI": [0.24]}}, "height_of_its_lowest_O_over_the_outermost_Mo_and_N_ang": 1.89, "its_most_changed_bonds_free_and_adsorbed_ang": {"Si–O": [[1.628, 1.825], [1.63, 1.824], [1.643, 1.702]], "Si–C": [[1.851, 1.882]], "C–H": [[1.096, 1.113], [1.095, 1.106], [1.092, 1.1], [1.09, 1.097]]}, "largest_move_in_the_slab_but_for_H_ang": {"Mo": 0.15}, "shortest_distance_to_its_periodic_images_ang": 5.94}, "parts_of_the_energy_eV": {"straining_the_slab": 0.33, "straining_the_adsorbate": 3.76, "between_its_periodic_images_without_the_slab": 0.0, "joining_the_two_in_those_shapes": -6.6}, "rVV10's_term_within_the_whole_eV": -1.0, "bader_charges_e": {"net_on_the_adsorbate's_atoms": 0.02, "at_its_closest_bonds_before_and_after": {"surface Mo (which had 2 N among its neighbours)": [0.62, 0.82], "adsorbate Si (which had bonds to 1 C and 3 O)": [3.23, 3.18], "surface N (which had bonds to 5 Mo)": [-1.52, -1.85], "adsorbate O (which had bonds to 1 C and 1 Si)": [-1.42, -1.34]}}, "dipole_of_the_free_adsorbate_debye": 1.21, "work_function_clean_and_covered_eV": [3.79, 2.89], "d_band_centre_of_the_clean_site_from_the_fermi_level_eV": {"Mo": -0.34}, "other_relaxed_structures": [{"binding": "3 of its O are each bonded to 1 Mo of the surface; its Si is bonded to 1 Mo of the surface.", "closest_bonds": ["adsorbate O (which had bonds to 1 C and 1 Si) to surface Mo (which had 2 N among its neighbours), 2.11 Å", "adsorbate O (which had bonds to 1 C and 1 Si) to surface Mo (which had 2 N among its neighbours), 2.13 Å"], "energy_from_the_same_zero_eV": -2.5}, {"binding": "3 of its O are each bonded to 1 Mo of the surface; its Si is bonded to 1 N of the surface.", "closest_bonds": ["adsorbate O (which had bonds to 1 C and 1 Si) to surface Mo (which had 3 N among its neighbours), 2.12 Å", "adsorbate O (which had bonds to 1 C and 1 Si) to surface Mo (which had 3 N among its neighbours), 2.13 Å"], "energy_from_the_same_zero_eV": -2.42}, {"binding": "3 of its O are each bonded to 1 Mo of the surface; its Si is bonded to 1 Mo of the surface.", "closest_bonds": ["adsorbate O (which had bonds to 1 C and 1 Si) to surface Mo (which had 3 N among its neighbours), 2.08 Å", "adsorbate O (which had bonds to 1 C and 1 Si) to surface Mo (which had 3 N among its neighbours), 2.11 Å"], "energy_from_the_same_zero_eV": -2.41}], "structure": {"about": "In Å, from the slab's nearest atom, with z along the outward normal.", "cell_ang": [[12.014, 0.0, 0.0], [0.0, 12.014, 0.0], [0.0, 0.0, 30.0]], "adsorbate": ["Si 0.22 0.23 1.75", "C -2.54 -2.41 3.39", "C -1.63 -1.62 2.47", "C -0.70 -0.61 3.17", "H -3.17 -3.10 2.82", "H -1.95 -3.00 4.10", "H -3.19 -1.74 3.96", "H -1.02 -2.33 1.89", "H -2.29 -1.05 1.77", "H -1.31 0.10 3.73", "H -0.07 -1.14 3.87", "C 2.58 1.37 2.68", "O 1.39 1.45 1.88", "H 3.09 2.33 2.59", "H 3.24 0.57 2.31", "H 2.32 1.19 3.72", "C 1.98 -1.97 2.64", "O 1.45 -1.12 1.64", "H 1.35 -2.86 2.76", "H 2.98 -2.29 2.34", "H 2.05 -1.44 3.60", "C -1.22 2.57 2.51", "O -1.11 1.47 1.62", "H -0.95 2.26 3.52", "H -0.55 3.38 2.19", "H -2.25 2.93 2.50"], "nearest_atoms_of_the_slab": ["N 0.00 0.00 0.00", "Mo -1.46 1.58 -0.49", "Mo 1.56 -1.46 -0.49", "Mo 1.62 1.66 -0.39", "Mo -1.57 -1.56 -0.41", "N 3.07 -2.98 -0.15", "N -2.99 3.07 -0.14", "N 3.09 3.10 -0.13", "N -3.03 -3.03 -0.14", "Mo -1.47 4.57 -0.43", "Mo -4.49 -1.46 -0.53", "Mo -1.46 -4.49 -0.53", "Mo 4.58 1.55 -0.53", "Mo 4.56 -1.46 -0.43", "N 0.04 6.05 -0.11", "Mo 1.54 -4.47 -0.43", "Mo 1.55 4.59 -0.53", "N 6.05 0.04 -0.11", "Mo -4.50 -4.50 -0.42"]}}, "as_the_other_functionals_relaxed_it": {"rev-vdW-DF2": {"lattice_longer_by_percent": 0.3, "bond_from_its_O_to_Mo_ang": 2.15}, "vdW-DF2": {"lattice_longer_by_percent": 2.9, "binding": "Its Si is bonded to 1 N of the surface; 3 of its O are each bonded to 1 Mo of the surface.", "bond_from_its_Si_to_N_ang": 1.8}}, "orbital_levels_from_the_vacuum_eV": {"about": "An empty level within 1.2 eV of the vacuum is left out.", "r²SCAN+rVV10": {"free_adsorbate": {"highest_filled": -6.64}}}, "runs_below": "They are those on the slab with its adsorbate, and any that ran out of memory. The references' had like inputs, and are left out with their warnings. The first steps were stopped after six on purpose, which the DFT code can call a failure.", "run_times": ["relaxations with a learned potential, and not DFT (122 atoms): 44 s on one shared H100.", "search for poses with the learned potential PET-MAD-S 1.6.0 and D3 (122 atoms): 1,788 s on 16 vCPUs (AMD EPYC).", "r²SCAN+rVV10 first steps from several poses in the DFT code, 3 runs (122 atoms): 1,752 to 2,813 s each on 8 vCPUs (AMD EPYC, Intel Xeon).", "r²SCAN+rVV10 relaxation, 4 runs (122 atoms): 176 to 2,723 s each on 8 vCPUs (AMD EPYC, Intel Xeon).", "r²SCAN+rVV10 single point, 4 runs (122 atoms): 417 to 2,040 s each on 16 vCPUs (AMD EPYC, Intel Xeon).", "rev-vdW-DF2 relaxation (122 atoms): 505 s on 8 vCPUs (AMD EPYC).", "rev-vdW-DF2 single point (122 atoms): 136 s on 16 vCPUs (AMD EPYC).", "run in the DFT code that needed more memory: 337 s on 8 vCPUs (AMD EPYC).", "vdW-DF2 relaxation (122 atoms): 704 s on 16 vCPUs (AMD EPYC).", "vdW-DF2 single point (122 atoms): 197 s on 16 vCPUs (Intel Xeon)."]}